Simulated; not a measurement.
{"formula": "Sr10Cu5W4MoO30", "space_group": "I4/m", "property": "electric field gradients and quadrupole couplings", "method": {"name": "r²SCAN+U (U = 3 eV on Cu, 3 eV on W and 2.7 eV on Mo)", "program": "dft", "known_error": "In our tests on 74 crystals, none a known magnet or with a U, 83 quadrupole couplings lay typically 10% from the measured ones, but small ones can be far off, and in four salts with nearly degenerate d orbitals Fe's Mössbauer splittings were mostly 1.6 to 3 times too large."}, "notes": ["The gradients are for atoms at rest. Vzz is the tensor's principal value of largest size. A coupling is the size of eQVzz/h, for the isotope's tabulated quadrupole moment Q (Stone, IAEA, INDC(NDS)-0833, 2021). A site's number counts its element's sites in the structure's order.", "Spin–orbit coupling is left out, which can move the gradients at and beside W. In our tests it moved some heavy elements' by next to nothing, and Bi's in Bi₂Se₃ by over half.", "We haven't compared a gradient at W1 and W2 with measurement, so the known error doesn't cover it.", "The gradients are those of the magnetic state, whose order, uneven filling of the orbitals or slight distortion can give a site a gradient or an asymmetry that the structure's symmetry forbids. Where it makes a site's atoms differ, the largest is given. An NQR line leaves out the hyperfine field of that order, which would split it.", "The remaining notes are on the crystal's structure and ground state.", "In our tests on ten oxides and oxychlorides of divalent Cu, the gap in r²SCAN with a U missed measured ones by 0.4 eV on average, and was from 1.0 too narrow to 0.4 too wide.", "r²SCAN+U can choose the wrong magnetic order, or give one to a crystal that really has none."], "caution": "The crystal's structure or ground state is in some doubt; see the notes after the results.", "values": {"sites": {"Sr1": {"Vzz_1e21_V_per_m2": -3.49, "asymmetry": 0.0, "isotope": "87Sr", "quadrupole_coupling_size_MHz": 25.8, "highest_NQR_line_MHz": 4.29}, "Sr2": {"Vzz_1e21_V_per_m2": -3.51, "asymmetry": 0.06, "isotope": "87Sr", "quadrupole_coupling_size_MHz": 25.9, "highest_NQR_line_MHz": 4.31}, "Sr3": {"Vzz_1e21_V_per_m2": -3.51, "asymmetry": 0.0, "isotope": "87Sr", "quadrupole_coupling_size_MHz": 25.9, "highest_NQR_line_MHz": 4.32}, "Cu1": {"Vzz_1e21_V_per_m2": -20.0, "asymmetry": 0.0, "Vzz_axis": "along c", "isotope": "63Cu", "quadrupole_coupling_size_MHz": 106, "highest_NQR_line_MHz": 53.1}, "Cu2": {"Vzz_1e21_V_per_m2": -20.0, "asymmetry": 0.0, "Vzz_axis": "along c", "isotope": "63Cu", "quadrupole_coupling_size_MHz": 107, "highest_NQR_line_MHz": 53.3}, "Cu3": {"Vzz_1e21_V_per_m2": -20.1, "asymmetry": 0.0, "Vzz_axis": "along c", "isotope": "63Cu", "quadrupole_coupling_size_MHz": 107, "highest_NQR_line_MHz": 53.4}, "W1": {"Vzz_1e21_V_per_m2": -5.47, "asymmetry": 0.13}, "W2": {"Vzz_1e21_V_per_m2": -5.64, "asymmetry": 0.12}, "Mo": {"Vzz_1e21_V_per_m2": -3.11, "asymmetry": 0.14, "isotope": "95Mo", "quadrupole_coupling_size_MHz": 1.65, "highest_NQR_line_MHz": 0.494}, "O1": {"Vzz_1e21_V_per_m2": 0.88, "asymmetry": 0.01, "isotope": "17O", "quadrupole_coupling_size_MHz": 0.544, "highest_NQR_line_MHz": 0.163}, "O2": {"Vzz_1e21_V_per_m2": 0.81, "asymmetry": 0.01, "isotope": "17O", "quadrupole_coupling_size_MHz": 0.504, "highest_NQR_line_MHz": 0.151}, "O3": {"Vzz_1e21_V_per_m2": 0.81, "asymmetry": 0.01, "isotope": "17O", "quadrupole_coupling_size_MHz": 0.5, "highest_NQR_line_MHz": 0.15}, "O4": {"Vzz_1e21_V_per_m2": 0.8, "asymmetry": 0.01, "isotope": "17O", "quadrupole_coupling_size_MHz": 0.498, "highest_NQR_line_MHz": 0.149}, "O5": {"Vzz_1e21_V_per_m2": 0.6, "asymmetry": 0.01, "isotope": "17O", "quadrupole_coupling_size_MHz": 0.373, "highest_NQR_line_MHz": 0.112}, "O6": {"Vzz_1e21_V_per_m2": 4.58, "asymmetry": 0.24, "isotope": "17O", "quadrupole_coupling_size_MHz": 2.83, "highest_NQR_line_MHz": 0.84}, "O7": {"Vzz_1e21_V_per_m2": 4.65, "asymmetry": 0.31, "isotope": "17O", "quadrupole_coupling_size_MHz": 2.88, "highest_NQR_line_MHz": 0.848}, "O8": {"Vzz_1e21_V_per_m2": 4.65, "asymmetry": 0.31, "isotope": "17O", "quadrupole_coupling_size_MHz": 2.88, "highest_NQR_line_MHz": 0.849}}}, "structure": {"cell": {"a": 5.406, "c": 42.507}, "sites": [["Sr", "4d", 0, 0.5, 0.25], ["Sr", "8g", 0, 0.5, 0.0497], ["Sr", "8g", 0, 0.5, 0.1499], ["Cu", "2a", 0, 0, 0], ["Cu", "4e", 0, 0, 0.1999], ["Cu", "4e", 0, 0, 0.4002], ["W", "4e", 0, 0, 0.0998], ["W", "4e", 0, 0, 0.3001], ["Mo", "2b", 0, 0, 0.5], ["O", "4e", 0, 0, 0.0547], ["O", "4e", 0, 0, 0.145], ["O", "4e", 0, 0, 0.2549], ["O", "4e", 0, 0, 0.3452], ["O", "4e", 0, 0, 0.455], ["O", "8h", 0.2081, 0.2997, 0], ["O", "16i", 0.1989, 0.7067, 0.0998], ["O", "16i", 0.199, 0.7068, 0.3001]], "relaxed_in": "r²SCAN+U (U = 3 eV on Cu, 3 eV on W and 2.7 eV on Mo)", "starting_structure": "a calculated one from the Materials Project"}, "ground_state": {"method": "r²SCAN+U", "program": "dft", "energy_above_hull_meV_per_atom": 15, "magnetic_order": "antiferromagnetic"}, "notes_on_the_results": {"notes": ["By Löwdin's projections, Cu1's d orbitals hold 9.24 electrons, and dxy + dx²−y² − (dxz + dyz)/2 − dz² is −0.68, with z along the axis of Vzz; Cu2's d orbitals hold 9.24 electrons, and dxy + dx²−y² − (dxz + dyz)/2 − dz² is −0.69, with z along the axis of Vzz; Cu3's d orbitals hold 9.23 electrons, and dxy + dx²−y² − (dxz + dyz)/2 − dz² is −0.69, with z along the axis of Vzz. These counts move charge from anions to cations, so they compare only between sites with like neighbours, and to about 0.03 electron. A positive imbalance makes Vzz more positive, but uneven p orbitals, which aren't counted, often outweigh it.", "The remaining notes are on the crystal's structure and ground state.", "The electrons with a U may settle in several states, and this is the lowest that a search found in this cell."]}, "run_times": {"this_property": ["r²SCAN+U single point with electric field gradients (100 atoms, 100 k-points, spin-polarised): 20 min on 32 vCPUs (AMD EPYC).", "r²SCAN+U single point (100 atoms, 100 k-points, spin-polarised): 23 min on 32 vCPUs (AMD EPYC).", "Together these used 23 vCPU-hours."]}}